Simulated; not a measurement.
{"formula": "Cs2Co3(N3)8", "space_group": "P2_1/c", "property": "altermagnetism and spin splitting", "method": {"name": "r²SCAN", "program": "dft", "known_error": "Its classing of a given order agreed with a second analysis for all 137 antiferromagnets in our tests, and r²SCAN overstated the largest splitting by 40% in the one metal that we set against photoemission (Yang et al., arXiv:2405.12575)."}, "notes": ["These values belong to the calculated collinear order, which may well not be the real one, and another order would have others.", "The remaining notes are on the crystal's structure and ground state.", "r²SCAN makes azides too stable beside N₂. So an azide can seem stable though the real one would release energy by giving off N₂.", "r²SCAN can choose the wrong magnetic order, or give one to a crystal that really has none."], "caution": "Some of these results are doubtful; see the notes after them.", "structure": {"cell": {"a": 11.443, "b": 5.578, "c": 15.91, "beta": 115.82}, "sites": [["Cs", "4e", 0.4538, 0.1391, 0.8436], ["Co", "2a", 0, 0, 0], ["Co", "4e", -0.0016, 0.5007, 0.8936], ["N", "4e", 0.1073, 0.6843, 0.6244], ["N", "4e", 0.1023, 0.6814, 0.4395], ["N", "4e", 0.1103, 0.1662, 0.5295], ["N", "4e", 0.1261, 0.2405, 0.2846], ["N", "4e", 0.1366, 0.1343, 0.7286], ["N", "4e", 0.1263, 0.1145, 0.3431], ["N", "4e", 0.2082, 0.6416, 0.4454], ["N", "4e", 0.2171, 0.6548, 0.6799], ["N", "4e", 0.2266, 0.1474, 0.5681], ["N", "4e", 0.3104, 0.6046, 0.4509], ["N", "4e", 0.3232, 0.6264, 0.7349], ["N", "4e", 0.3375, 0.1258, 0.6061]], "relaxed_in": "r²SCAN", "starting_structure": "a measured one from the Crystallography Open Database"}, "values": {"is_altermagnet": true, "largest_spin_moment_within_a_sphere_μB": 2.44, "wave_type": "d", "mean_splitting_in_the_top_1_eV_of_filled_states_eV": 0.007, "mean_splitting_in_the_bottom_1_eV_of_empty_states_eV": 0.003, "largest_splitting_in_those_filled_states_eV": 0.064, "is_clearly_below_other_sorts_of_order": false, "best_other_order_less_best_altermagnet_meV_per_magnetic_atom": 0.0}, "ground_state": {"method": "r²SCAN", "program": "dft", "energy_above_hull_meV_per_atom": 349, "magnetic_order": "antiferromagnetic"}, "notes_on_the_results": {"notes": ["In the calculated order, spins are parallel out to 3.37 Å, and opposed in all of the Co2–Co2 pairs at 5.37 Å and in none of the Co1–Co1 pairs at 5.58 Å. An element's sites are numbered as they come in the structure. The real crystal's pattern can be another.", "It is an altermagnet, of d-wave type. No translation or inversion takes one spin's atoms to the other's, but a twofold screw rotation does. So the two spins' bands are split, with a sign that changes across two surfaces through Γ. Of the orders that were searched, the best that isn't an altermagnet lies within 0.5 meV per Co of it, which is too close to rank. That compares the best order of each sort on the structure and k-points of the search's rougher runs, and so leaves out what each gains by relaxing. The two oppose about the same shares of the near pairs of spins, so a list of orders by those shares may show them as one. An order that alternates from cell to cell is no altermagnet. For each of the 7 distinct ways to double the cell, the one that is most like this order was also run, with no atom moved from this order's own relaxed structure. The lowest of those, which alternates across the (100) planes, lies within 0.5 meV per Co of it, which is too close to rank. The energy that is given for the best other order counts the lowest of the doubled cells too.", "The splittings leave out spin–orbit coupling, and are between each band and the same band of the other spin at its k-point. A mean splitting is over a mesh of 251 k-points that is skewed to keep off the planes where symmetry allows no splitting. The largest splitting found in the top 1 eV of the filled states is 0.064 eV, between −0.97 and −0.90 eV from the valence top, at a point near k = (0.42, 0.4, −0.25). Bands are paired in order of energy, which understates a splitting where they cross. Here k is in the reciprocal axes of the conventional cell.", "The remaining notes are on the crystal's structure and ground state.", "Without a U, the gap in r²SCAN of a compound with moments on an open d shell can be several times too narrow."]}, "run_times": {"this_property": ["r²SCAN single point with band energies (58 atoms, 48 k-points, bands at 125 k-points, spin-polarised): 3.5 min on 16 vCPUs (Intel Xeon).", "r²SCAN single point, 8 runs (spin-polarised): from 3.3 min (58 atoms, 48 k-points) to 13 min (116 atoms, 24 k-points) on 16 vCPUs (Intel Xeon), summing to 67 min.", "Together these used 19 vCPU-hours."]}}